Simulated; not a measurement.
{"property": "adsorption energy", "adsorbate": "CH3", "adsorbate_name": "methyl radical", "adsorbate_formula": "CH3", "surface": "a free monolayer of MoS₂", "series": ["Adsorption of CHx on a free monolayer of MoS₂, changing the number of H", "Adsorption of the radicals CH3, NH2, OH and F on a free monolayer of MoS₂, changing the element"], "definition": "The energy of the slab with one adsorbate, less those of the relaxed clean slab and the free adsorbate, so that a negative one means binding. It has no zero-point, thermal or spin–orbit term.", "method": "Plane-wave PAW DFT, with a dipole correction and Gaussian smearing of 0.01 eV, extrapolated to none. r²SCAN+rVV10 relaxed the slabs at a cutoff of 570 eV with a shifted 2×2 mesh. rev-vdW-DF2, RPBE-D3 and HSE06-D3 are self-consistent single points on those structures, at 510 eV. D3 is the dftd3 library's, with zero damping for RPBE and Becke–Johnson damping for HSE06. The free adsorbate is in a box, at Γ. The DFT code's cutoffs are the middle of a smooth edge, and its single points have its search for lower electronic states. Its runs with the adsorbate are spin-polarised, with the total moment held. This state may have a partly filled band, so it and the clean slab also had single points with a shifted 4×4 mesh. Those move its energy in r²SCAN+rVV10 only by 0.00 eV, and the first mesh's values are kept.", "slab": "The sheet has the bulk crystal's lattice, and one atom is held so that it can't drift. Its cell has 32 S and 16 Mo, and one adsorbate on one side, which is 0.72 per nm².", "search": "The learned potential PET-MAD with D3 proposed poses from 80 starts and 48 further moves. DFT took a few steps in 4 trials, and went on to relax 4. The search was for the whole molecule, and didn't look for its reactions, whose products may lie much lower. Starts were put in contact, so a barrier may lie between the gas and a structure here.", "known_errors": "Against 9 measured energies of hydrocarbons, N₂ and CO on graphite or graphene, r²SCAN+rVV10 passed our check. It missed them by 0.01 eV on average (3% of their mean), and changes between like cases by 0.02 eV (7%). The other methods' errors in the energies were 6% in rev-vdW-DF2 and 6% in RPBE-D3. None of those adsorbates was a radical or a reactive fragment, so this case counts as unchecked. In 76 adsorptions of molecules on silicon and, less often, its oxide and nitride, mostly weak ones, the mean differences from our values corrected to CCSD(T) were 8% (0.05 eV) for r²SCAN+rVV10, 10% for rev-vdW-DF2, 12% for ωB97M-V, 15% for RPBE-D3 and 17% for HSE06-D3. In 70 random cases, two searches that were at least as thorough as this one differed by over 0.05 eV in five (by up to 1.2 eV, or about 50%), and in a sixth only one of them found a minimum with the molecule whole. So a lower structure is missed in a few per cent or more. In 25 cases, 1.3 to 2 times the area moved the energy by 0.02 eV on average (1%), and 0.19 at most. In 27 cases on nine crystalline faces, a slab half as thick again moved it by 0.01 eV on average (1%) and 0.08 at most, but on rutile TiO₂(110) the thickness moved it by up to 0.3 eV (12%).", "doubts": ["Some of these results are doubtful; see the notes after them."], "adsorption_energy_eV": {"r²SCAN+rVV10": -0.23, "rev-vdW-DF2": -0.33, "RPBE-D3": -0.22, "HSE06-D3": -0.57}, "agreement": "The 4 functionals agree on the sign. They span 0.35 eV, or 152% of r²SCAN+rVV10's value.", "in_r²SCAN+rVV10": {"geometry": {"about": "A bond here is a distance within 0.4 Å of the sum of two covalent radii, or 0.3 Å with H.", "binding": "Its C is bonded to 1 S of the surface.", "bonds_to_the_surface": {"adsorbate C (which had bonds to 3 H) to surface S (which had bonds to 3 Mo)": {"ang": [1.79], "bond_index_ICOBI": [0.94]}}, "height_of_its_lowest_C_over_the_outermost_S_ang": 1.66, "its_most_changed_bonds_free_and_adsorbed_ang": {"C–H": [[1.078, 1.089], [1.078, 1.089], [1.078, 1.089]]}, "angles_free_and_adsorbed_deg": {"at its bonded C": [[120.0, 120.0, 120.0], [111.2, 111.2, 111.3]]}, "largest_move_in_the_slab_but_for_H_ang": {"S": 0.15}, "shortest_distance_to_its_periodic_images_ang": 10.9}, "parts_of_the_energy_eV": {"straining_the_slab": 0.38, "straining_the_adsorbate": 0.24, "joining_the_two_in_those_shapes": -0.85}, "rVV10's_term_within_the_whole_eV": -0.16, "bader_charges_e": {"net_on_the_adsorbate's_atoms": 0.17, "at_its_closest_bonds_before_and_after": {"adsorbate C (which had bonds to 3 H)": [-0.1, -0.08], "surface S (which had bonds to 3 Mo)": [-0.66, -0.45]}}, "dipole_of_the_free_adsorbate_debye": 0.0, "shift_of_the_vacuum_level_on_adsorption_eV": -0.53, "moments_muB": {"free_adsorbate": 1.0, "clean_slab": 0.0, "slab_with_the_adsorbate": 1.0, "of_which_on_the_adsorbate_by_hirshfeld": 0.0, "largest_on_an_atom_of_the_slab": {"Mo": 0.35}}, "vibrations": {"about": "Harmonic and unscaled. The slab is fixed but for atoms bonded to the adsorbate (unless 6.5 or more times as heavy as their partner), so some modes are partly the slab's. The zero-point change is with all of it fixed. The adsorbed list has only modes with over 12% of their kinetic energy on the adsorbate. Modes against the surface are rough, and those under 100 cm⁻¹ aren't listed.", "free_per_cm": [3295, 3294, 3111, 1401, 1401, 552], "adsorbed_per_cm": [3151, 3149, 3038, 1433, 1432, 1314, 959, 957, 721, 266, 148, 146], "change_of_zero_point_energy_on_adsorption_eV": 0.2}, "other_relaxed_structures": [{"binding": "No atom of it is within bonding distance of the surface, and it has no ordinary hydrogen bond.", "energy_from_the_same_zero_eV": -0.15}], "structure": {"about": "In Å, from the slab's nearest atom, with z along the outward normal.", "cell_ang": [[12.693, 0.0, 0.0], [-6.346, 10.992, 0.0], [0.0, 0.0, 20.0]], "adsorbate": ["C 0.03 0.02 1.79", "H 0.95 -0.46 2.11", "H 0.00 1.06 2.12", "H -0.84 -0.53 2.14"], "nearest_atoms_of_the_slab": ["S 0.00 0.00 0.00", "S 3.22 0.02 0.14", "S -1.55 2.83 0.17", "S -1.56 -2.75 0.14", "S 1.63 2.78 0.14", "S 1.67 -2.76 0.17", "S -3.15 0.02 0.14", "Mo 1.66 0.96 -1.42", "Mo 0.09 -1.93 -1.41", "Mo -1.62 1.04 -1.41"]}}, "orbital_levels_from_the_vacuum_eV": {"about": "A thin slab's edges differ from a thick crystal's, and may be those of either face. An empty level within 1.2 eV of the vacuum is left out.", "r²SCAN+rVV10": {"clean_slab_over_the_whole_zone": {"highest_filled": -6.16, "lowest_empty": -4.4}, "free_adsorbate": {"highest_filled": -5.86, "lowest_empty": -2.01}, "clean_slab_on_the_mesh": {"highest_filled": -6.19, "lowest_empty": -4.34}, "with_the_adsorbate_on_the_mesh": {"highest_filled": -3.99, "lowest_empty": -3.82, "shares_of_those_on_the_adsorbate": [0.01, 0.0]}}, "HSE06": {"clean_slab_over_the_whole_zone": {"highest_filled": -6.38, "lowest_empty": -4.23}, "free_adsorbate": {"highest_filled": -6.41, "lowest_empty": -2.01}, "clean_slab_on_the_mesh": {"highest_filled": -6.44, "lowest_empty": -4.16}, "with_the_adsorbate_on_the_mesh": {"highest_filled": -4.35, "lowest_empty": -3.66, "shares_of_those_on_the_adsorbate": [0.01, 0.0]}}}, "notes_on_the_results": {"doubts": ["With the adsorbate the slab has little or no gap in r²SCAN+rVV10, so the energy may depend more than usual on the cell, the mesh and the functional."]}, "runs_below": "They are those on the slab with its adsorbate, and any that ran out of memory. The references' had like inputs, and are left out with their warnings. The first steps were stopped after six on purpose, which the DFT code can call a failure.", "run_times": ["search for poses with the learned potential PET-MAD-S 1.6.0 and D3 (52 atoms): 257 s on 16 vCPUs (AMD EPYC).", "r²SCAN+rVV10 first steps from several poses in the DFT code (52 atoms): 496 s on 8 vCPUs (AMD EPYC).", "r²SCAN+rVV10 relaxation, 3 runs (52 atoms): 320 to 718 s each on 8 vCPUs (AMD EPYC, Intel Xeon).", "r²SCAN+rVV10 forces at displaced structures, for vibrations, in the DFT code (52 atoms): 1,575 s on 8 vCPUs (AMD EPYC).", "r²SCAN+rVV10 single point, 2 runs (52 atoms): 158 to 1,505 s each on 8 vCPUs (AMD EPYC, Intel Xeon).", "rev-vdW-DF2 and RPBE single points (52 atoms): 550 s on 8 vCPUs (Intel Xeon).", "run in the DFT code that needed more memory: 2,977 s on 8 vCPUs (Intel Xeon).", "HSE06 single point (52 atoms): 1,330 s on 16 vCPUs (Intel Xeon).", "r²SCAN+rVV10 single point (52 atoms): 768 s on 16 vCPUs (Intel Xeon)."]}